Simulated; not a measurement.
{"formula": "BaAlH5", "space_group": "Pna2_1", "property": "spontaneous polarisation and its reversal", "method": {"name": "r²SCAN, by the Berry phase along a path from a relaxed non-polar structure, at 0 K", "program": "The DFT code, with our own scripts for that structure, the path, the branch and the barrier", "known_error": "In our tests on 22 ferroelectric phases, the polarisation at 0 K was typically 28% from the one measured at finite temperature and usually too high, by half or more in all five with barriers under 5 meV per atom. At worst it was 6.6 times the measured one in SrBi₂Ta₂O₉ and 3.5 times in Sn₂P₂S₆, or 1.9 and 2.3 times other published values, which we took up only after seeing those misses. No measurement tests the barrier or the field."}, "notes": ["The polarisation is the change from the reference, a non-polar structure halfway to the reversed crystal, on the one branch that the Berry phase follows over 7 points of a path from there to the crystal, which are interpolated and not relaxed. It is the charge that this route carries, and one that moves other atoms, or turns whole molecules, can give another size or the opposite sign.", "The reference was relaxed with its symmetry held, and is given with its own axes, origin and order of sites.", "The reference is the top of the path. Another route could be easier.", "The ideal field comes from the path's steepest slope of the energy against the polarisation, with the whole crystal turning over at once. Real crystals switch at far lower fields, by moving the walls between domains, if they don't break down first.", "Of six far references that were found, DFT was given only the two that a learned potential, PET-OMat, chose after relaxing each itself. No value here is the potential's.", "The remaining notes are on the crystal's structure and ground state.", "The gap in r²SCAN is typically 20 to 30% too narrow, by our tests."], "caution": "Some of these results are doubtful; see the notes after them.", "values": {"spontaneous_polarisation_μC_per_cm2": 7.8, "switching_barrier_upper_bound_meV_per_atom": 6.4, "polar_well_depth_upper_bound_meV_per_atom": 6.4, "ideal_switching_field_upper_bound_MV_per_cm": 17.4, "its_components_along_the_axes_μC_per_cm2": {"c": -7.8}, "quanta_between_branches_μC_per_cm2": {"c": 24.8}, "shifts_along_the_polarisation_Å": {"Ba": 0.15, "Al": 0.01, "H1": -0.35, "H2": 0.16, "H3": 0.21, "H4": 0.04, "H5": -0.06}, "reference_band_gap_eV": 3.0, "reference_energy_above_the_crystal_meV_per_atom": 6.4, "reference_structure": {"space_group": "Pnma", "cell": {"a": 9.266, "b": 5.067, "c": 7.016}, "sites": [["Ba", "4c", 0.1841, 0.25, 0.3459], ["Al", "4c", 0.0455, 0.25, 0.839], ["H", "4a", 0, 0, 0], ["H", "4c", 0.2077, 0.25, 0.9537], ["H", "4c", 0.3668, 0.25, 0.7118], ["H", "8d", 0.0886, 0.0064, 0.6779]]}}, "structure": {"cell": {"a": 9.171, "b": 7.039, "c": 5.084}, "sites": [["Ba", "4a", 0.1864, 0.1549, 0], ["Al", "4a", 0.0409, 0.6535, 0.0264], ["H", "4a", 0.0078, 0.5524, 0.3473], ["H", "4a", 0.0781, 0.7865, 0.7534], ["H", "4a", 0.0843, 0.8421, 0.2308], ["H", "4a", 0.1406, 0.3038, 0.5219], ["H", "4a", 0.2062, 0.5436, 0.0408]], "relaxed_in": "r²SCAN", "starting_structure": "a calculated one from the Materials Project"}, "ground_state": {"method": "r²SCAN", "program": "dft", "energy_above_hull_meV_per_atom": 0, "magnetic_order": "none"}, "notes_on_the_results": {"notes": ["The shifts of the crystal's sites run from the reference to the crystal, and are measured from the mean of the H atoms. The largest shift in any direction is 0.51 Å, of H.", "The path has a gap at every point that was calculated.", "The search went on to far references, which take a large shear, or a shift of over 1.2 Å for some atom or 0.56 Å as a root mean square. Their paths' values are printed only for comparison, since a real crystal may well not switch by so long a route.", "A far one, in space group Imma, lies 46.2 meV per atom above the crystal. Its unrelaxed path's barrier is 267 meV per atom, and it carries 7.8 μC/cm².", "A far one, in space group Cmcm, lies 20.9 meV per atom above the crystal. Its unrelaxed path's barrier is 364 meV per atom, and it carries 17.1 μC/cm²."]}, "run_times": {"this_property": ["r²SCAN relaxation, 6 runs (28 atoms): from 11 s (36 k-points, 6 steps) to 20 s (36 k-points, 11 steps) on 16 vCPUs (AMD EPYC), summing to 87 s.", "r²SCAN single point, 3 runs: from 8 s (14 atoms, 256 k-points) to 11 s (28 atoms, 120 k-points) on 16 vCPUs (AMD EPYC), summing to 29 s.", "r²SCAN single point (14 atoms, 240 k-points): 13 s on 4 vCPUs (AMD EPYC).", "r²SCAN single point with band energies, 3 runs: from 6 s (28 atoms, 36 k-points, bands at 22 k-points) to 8 s (14 atoms, 72 k-points, bands at 104 k-points) on 16 vCPUs (AMD EPYC), summing to 22 s.", "r²SCAN single point with band energies, 4 runs (14 atoms): from 7 s (60 k-points, bands at 42 k-points) to 13 s (60 k-points, bands at 79 k-points) on 4 vCPUs (AMD EPYC), summing to 36 s.", "r²SCAN single point with Berry-phase polarisation, 9 runs (28 atoms): from 29 s to 43 s (both of those: 60 k-points) on 4 vCPUs (AMD EPYC), summing to 5.6 min.", "r²SCAN single point with Berry-phase polarisation, 19 runs (28 atoms): from 16 s to 31 s (both of those: 60 k-points) on 16 vCPUs (AMD EPYC), summing to 7.2 min.", "The learned potential PET-OMat, screening of polarisation-switching paths (28 atoms, 6 paths): 45 s on 4 vCPUs (AMD EPYC).", "Together these used 3.0 vCPU-hours."]}}